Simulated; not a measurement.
{"material": "amorphous SiO₂/largely crystalline HfO₂ with an oxide layer of 75% Ti and 25% Sn", "family": "dipole layers between amorphous silica and largely crystalline hafnia", "design": {"dopant": "Sn", "codopant": "Ti", "share": 75}, "added_cations_1e14_per_cm2": {"Sn": 1.81, "Ti": 5.44}, "method": "Learned potentials made this structure. NEP89 quenched the two films, and PET-MAD relaxed them, and then, with every mass set to 25 u, melted the middle of the stack at 5000 K, held it at 3200 K for 4.5 ps, cooled it to 1400 K in 9 ps and then to 100 K, and relaxed it. r²SCAN at 500 eV (PAW, Γ point, dipole correction) then relaxed it for up to 12 steps, towards 0.12 eV/Å. Atoms tagged 0 stayed where the potentials put them, and those tagged 2 moved as one body. The undoped stacks' and crystalline oxides' values were calculated beforehand in the DFT code, with the same PAW files. A threshold shift is the vacuum step of a blank, which is the same stack with a layer of HfO₂, less this stack's.", "check_against_measurements": "This method missed its check: for six elements, differences between mean shifts were 0.32 V off, where 0.25 was allowed and predicting no change gives 0.44. That supports a large change's direction, and not its size. The other quantities are unchecked. No measured shift was compared for Sn. Measured with Ti alone, in other stacks: about +0.25 V for 1 nm of its oxide (Maeng et al., Applied Physics Letters 96, 082905, 2010).", "limits": "There is no silicon channel, gate metal or fixed charge, and the layer was put at the interface by hand. The potentials have no explicit long-range electrostatics. PET-MAD's energies favour large dipoles more than r²SCAN's do, so it probably exaggerates differences between layers. The slab's free faces can set its gap. The melt's height is fixed by an assumed volume for each oxide, which the added thickness mostly repeats.", "note": "This is one small glass. Its step scatters from glass to glass by 0.6 to 1.2 V, depending on the layer, so only the mean of many is a prediction. A state's shares are as the DFT code divides it among the atoms, and another division would give other shares.", "zero_of_the_shifts": "The blank only adds HfO₂ to HfO₂, which should shift nothing, yet its vacuum step lies 0.26 ± 0.05 V from that of the stack with no layer, for an unknown cause. So the zero of these shifts is unsure by about that much, and those from the blank were mostly more negative than the measured ones. This layer's mean shift is negative from the blank and positive from the stack with no layer, so the calculation doesn't show which way it moves a threshold.", "threshold_shift_of_all_cells_V": {"mean": -0.15, "standard_error": 0.065, "cells": 123, "mean_from_the_stack_with_no_layer": 0.126}, "r2SCAN": {"vacuum_step_hafnia_less_silica_eV": -0.452, "slab_gap_eV": 2.725, "highest_filled_state_shares": {"O": 0.95, "Si": 0.0, "Hf": 0.05, "Ti": 0.0, "Sn": 0.0}, "lowest_empty_state_shares": {"O": 0.24, "Si": 0.01, "Hf": 0.03, "Ti": 0.7, "Sn": 0.02}, "threshold_shift_V": -0.966, "largest_force_left_eV_per_angstrom": 0.115, "dopants": {"Sn": {"effective_coordination_number": 4.72, "oxygen_bond_angstrom": 2.033, "share_of_its_oxygens_on_Si": 0.3, "share_of_its_oxygens_on_Hf": 0.7}, "Ti": {"effective_coordination_number": 4.45, "oxygen_bond_angstrom": 1.889, "share_of_its_oxygens_on_Si": 0.45, "share_of_its_oxygens_on_Hf": 0.45}}, "Si_O_Si_bridges": 40, "oxygens_on_one_Si": 17, "O_O_bonds": 0}, "structure_from_the_learned_potentials": {"cell_angstrom": [10.5, 10.5, 29.0], "elements": "O O O O O O Si O O O O O Si Si O O Si O O Si O O Si Si O O O Si O Si Si O O O O O Si O O O Si O O Si Si Si O Si Si Si Si Si O O Si Si O O O O O Si O O Si O O O O O O O Hf O Hf Hf O Hf Hf Hf O Hf O O O O O O O Hf Hf O Hf Hf O O O O Hf O O O Hf O O O O Hf O O O O O Hf O O O Hf Hf Hf O Hf O O O Hf Hf O O O O O O O O O O Hf Hf O O O Hf O O Ti Sn O O O O O O O Ti O O Ti O Ti O O Ti O O Ti Sn O", "tags": "110111010000111101000011111101010110011010100010111110011111100110000001211121212222122121212111212211212112111221112111122221221122122221211122111111111111111111111111", "positions_angstrom": [[8.706, 3.684, 11.376], [2.652, 1.224, 12.475], [5.738, 10.232, 6.282], [8.632, 9.354, 10.815], [8.244, 8.602, 15.263], [4.486, 1.571, 10.592], [6.43, 6.566, 7.51], [0.729, 5.557, 11.549], [1.25, 0.537, 7.395], [0.655, 1.933, 5.275], [3.642, 8.702, 6.72], [6.142, 5.999, 9.032], [3.925, 2.095, 12.046], [5.2, 6.911, 9.965], [10.047, 1.353, 9.076], [2.421, 9.074, 13.021], [0.728, 7.141, 7.911], [2.228, 1.827, 9.441], [9.621, 7.134, 5.365], [8.644, 1.46, 8.25], [10.139, 5.967, 7.669], [3.02, 0.403, 5.602], [4.993, 4.642, 11.858], [9.923, 9.522, 11.825], [7.685, 7.875, 12.748], [7.295, 1.572, 11.835], [6.548, 6.038, 15.192], [4.802, 5.903, 14.666], [0.461, 9.756, 5.17], [7.815, 7.946, 11.111], [0.999, 1.764, 8.432], [4.543, 5.994, 11.101], [2.16, 6.698, 7.259], [0.793, 7.239, 9.52], [6.132, 3.827, 11.042], [4.944, 6.432, 6.796], [1.363, 0.512, 5.779], [7.688, 2.394, 9.253], [2.915, 10.184, 18.074], [7.773, 0.113, 8.023], [3.467, 0.76, 9.613], [8.379, 9.39, 5.853], [5.382, 5.083, 13.346], [7.14, 9.61, 6.91], [4.124, 10.233, 6.66], [3.674, 7.267, 7.431], [5.035, 1.931, 13.205], [10.28, 2.947, 6.26], [10.464, 6.809, 10.855], [7.959, 9.126, 13.749], [2.181, 10.245, 11.954], [7.423, 2.84, 10.788], [7.495, 3.329, 13.781], [0.056, 8.493, 7.316], [9.87, 8.713, 5.863], [6.841, 1.916, 16.499], [8.814, 6.743, 10.591], [0.623, 0.025, 11.529], [3.625, 3.714, 11.956], [0.753, 6.611, 14.103], [9.198, 5.042, 13.741], [9.252, 5.818, 6.312], [8.962, 2.128, 6.798], [6.279, 7.988, 10.564], [8.946, 3.625, 12.968], [9.746, 4.379, 5.669], [3.961, 7.389, 9.026], [6.796, 8.162, 7.574], [7.65, 5.815, 6.718], [4.055, 0.388, 8.153], [0.745, 3.134, 7.575], [2.961, 9.994, 10.513], [5.168, 6.756, 22.3], [8.734, 1.865, 20.226], [6.649, 7.817, 16.374], [9.955, 8.718, 16.727], [5.167, 2.872, 23.774], [7.04, 8.547, 19.738], [3.417, 4.168, 23.404], [3.4, 8.706, 19.735], [1.668, 2.872, 23.776], [6.919, 9.419, 23.401], [10.418, 0.389, 22.015], [6.917, 2.918, 21.819], [0.119, 9.995, 18.161], [5.17, 8.124, 23.771], [5.167, 0.064, 23.826], [3.294, 10.018, 15.48], [3.415, 2.917, 21.819], [1.6, 6.334, 18.335], [3.418, 9.418, 23.401], [8.578, 9.645, 20.198], [6.915, 4.168, 23.403], [10.282, 3.024, 19.608], [5.162, 6.884, 20.187], [1.886, 6.983, 20.185], [3.418, 0.39, 22.012], [5.103, 1.686, 20.181], [8.665, 6.754, 22.302], [10.421, 8.168, 21.815], [3.439, 7.274, 18.145], [6.992, 1.533, 18.034], [10.418, 9.416, 23.402], [3.28, 2.12, 17.633], [3.419, 5.64, 22.014], [8.343, 6.876, 20.164], [1.306, 7.864, 16.283], [1.667, 6.754, 22.299], [1.657, 2.248, 20.096], [8.25, 4.104, 19.036], [5.329, 4.028, 19.364], [8.668, 8.123, 23.772], [8.667, 0.065, 23.83], [6.921, 2.676, 19.663], [0.105, 4.98, 19.045], [6.582, 6.377, 17.844], [10.418, 2.916, 21.821], [10.066, 1.89, 15.282], [2.656, 3.674, 16.37], [3.549, 2.814, 19.584], [1.57, 2.022, 15.773], [5.169, 1.505, 22.301], [3.419, 8.167, 21.817], [1.667, 5.314, 23.826], [5.167, 5.314, 23.828], [4.834, 5.807, 18.624], [1.667, 1.504, 22.303], [8.669, 2.873, 23.776], [5.258, 9.427, 19.755], [5.564, 9.338, 16.986], [8.664, 5.314, 23.83], [6.916, 5.64, 22.014], [1.769, 9.709, 20.366], [6.921, 8.169, 21.816], [1.667, 8.122, 23.77], [6.92, 0.392, 22.013], [1.668, 0.063, 23.829], [8.808, 5.954, 18.509], [10.416, 4.168, 23.405], [2.994, 4.609, 18.449], [9.925, 2.415, 13.394], [6.853, 3.568, 16.371], [8.669, 1.505, 22.304], [10.415, 5.64, 22.016], [0.145, 10.477, 15.874], [1.76, 5.485, 13.118], [2.733, 8.202, 14.815], [3.29, 6.392, 13.8], [8.074, 8.38, 17.804], [10.389, 7.515, 18.468], [8.002, 1.361, 15.463], [9.133, 6.206, 16.345], [6.686, 10.113, 13.733], [5.44, 1.404, 15.875], [0.007, 5.389, 15.293], [4.181, 4.82, 15.76], [1.263, 5.097, 16.648], [6.704, 1.442, 13.563], [0.209, 2.062, 17.883], [4.308, 0.107, 16.784], [0.091, 8.054, 11.888], [9.301, 9.916, 13.282], [7.764, 4.605, 15.241], [1.507, 4.202, 14.321], [4.698, 7.476, 15.323], [1.38, 0.738, 17.348], [10.456, 9.132, 19.984], [9.484, 3.746, 15.852]]}, "structure_after_r2SCAN": {"cell_angstrom": [10.5, 10.5, 29.0], "elements": "O O O O O O Si O O O O O Si Si O O Si O O Si O O Si Si O O O Si O Si Si O O O O O Si O O O Si O O Si Si Si O Si Si Si Si Si O O Si Si O O O O O Si O O Si O O O O O O O Hf O Hf Hf O Hf Hf Hf O Hf O O O O O O O Hf Hf O Hf Hf O O O O Hf O O O Hf O O O O Hf O O O O O Hf O O O Hf Hf Hf O Hf O O O Hf Hf O O O O O O O O O O Hf Hf O O O Hf O O Ti Sn O O O O O O O Ti O O Ti O Ti O O Ti O O Ti Sn O", "tags": "110111010000111101000011111101010110011010100010111110011111100110000001211121212222122121212111212211212112111221112111122221221122122221211122111111111111111111111111", "positions_angstrom": [[8.665, 3.656, 11.372], [2.638, 1.236, 12.428], [5.738, 10.232, 6.282], [8.711, 9.328, 10.769], [8.544, 8.562, 15.201], [4.486, 1.638, 10.583], [6.43, 6.566, 7.51], [0.821, 5.534, 11.486], [1.25, 0.537, 7.395], [0.655, 1.933, 5.275], [3.642, 8.702, 6.72], [6.142, 5.999, 9.032], [3.911, 2.131, 12.041], [5.216, 6.931, 9.963], [10.047, 1.352, 9.07], [2.53, 9.08, 12.992], [0.728, 7.141, 7.911], [2.23, 1.815, 9.436], [9.621, 7.134, 5.365], [8.644, 1.46, 8.25], [10.139, 5.967, 7.669], [3.02, 0.403, 5.602], [5.032, 4.657, 11.811], [10.018, 9.491, 11.753], [7.776, 7.929, 12.744], [7.206, 1.57, 11.81], [6.764, 5.946, 15.139], [5.029, 5.882, 14.609], [0.461, 9.756, 5.17], [7.872, 7.939, 11.108], [0.999, 1.764, 8.432], [4.546, 6.017, 11.092], [2.16, 6.698, 7.259], [0.799, 7.264, 9.511], [6.114, 3.833, 10.948], [4.944, 6.432, 6.796], [1.363, 0.512, 5.779], [7.682, 2.391, 9.231], [3.306, 10.196, 17.867], [7.773, 0.113, 8.023], [3.498, 0.787, 9.609], [8.379, 9.39, 5.853], [5.552, 5.088, 13.258], [7.14, 9.61, 6.91], [4.124, 10.233, 6.66], [3.674, 7.267, 7.431], [4.975, 1.942, 13.234], [10.28, 2.947, 6.26], [10.507, 6.777, 10.852], [8.143, 9.165, 13.739], [2.27, 10.226, 11.906], [7.394, 2.82, 10.769], [7.668, 3.134, 13.865], [0.056, 8.493, 7.316], [9.87, 8.713, 5.863], [7.362, 1.855, 16.512], [8.854, 6.715, 10.604], [0.734, -0.054, 11.393], [3.65, 3.757, 11.966], [0.836, 6.512, 14.03], [9.286, 4.93, 13.716], [9.252, 5.818, 6.312], [8.962, 2.128, 6.798], [6.327, 7.973, 10.572], [9.024, 3.515, 12.936], [9.746, 4.379, 5.669], [3.961, 7.389, 9.026], [6.796, 8.162, 7.574], [7.65, 5.815, 6.718], [4.055, 0.388, 8.153], [0.745, 3.134, 7.575], [3.091, 9.987, 10.497], [5.547, 6.842, 22.267], [9.112, 1.913, 20.182], [6.966, 7.746, 16.31], [10.318, 8.755, 16.611], [5.546, 2.958, 23.74], [7.441, 8.614, 19.698], [3.796, 4.254, 23.37], [3.81, 8.723, 19.682], [2.047, 2.958, 23.742], [7.298, 9.505, 23.368], [10.797, 0.475, 21.982], [7.296, 3.004, 21.786], [0.436, 10.016, 18.06], [5.549, 8.21, 23.738], [5.546, 0.15, 23.792], [3.814, 10.07, 15.279], [3.795, 3.003, 21.785], [1.948, 6.323, 18.324], [3.797, 9.504, 23.368], [8.997, 9.691, 20.112], [7.294, 4.254, 23.37], [10.67, 3.065, 19.606], [5.502, 6.971, 20.153], [2.215, 7.045, 20.145], [3.797, 0.476, 21.978], [5.477, 1.724, 20.169], [9.045, 6.84, 22.268], [10.8, 8.255, 21.782], [3.779, 7.284, 18.106], [7.225, 1.475, 18.057], [10.797, 9.502, 23.369], [3.799, 2.163, 17.595], [3.798, 5.727, 21.981], [8.71, 6.928, 20.118], [1.64, 7.916, 16.118], [2.046, 6.84, 22.266], [2.05, 2.291, 20.12], [8.6, 4.129, 18.996], [5.684, 4.08, 19.41], [9.047, 8.209, 23.739], [9.046, 0.151, 23.797], [7.289, 2.708, 19.631], [0.448, 5.018, 19.031], [6.874, 6.339, 17.795], [10.798, 3.002, 21.788], [10.47, 1.787, 15.053], [2.99, 3.646, 16.426], [3.938, 2.832, 19.57], [1.954, 2.023, 15.732], [5.548, 1.591, 22.267], [3.798, 8.253, 21.783], [2.046, 5.4, 23.793], [5.546, 5.4, 23.795], [5.173, 5.827, 18.644], [2.046, 1.59, 22.27], [9.048, 2.959, 23.743], [5.639, 9.476, 19.669], [5.936, 9.328, 16.894], [9.043, 5.4, 23.796], [7.295, 5.726, 21.98], [2.156, 9.758, 20.206], [7.3, 8.255, 21.782], [2.046, 8.208, 23.737], [7.299, 0.478, 21.98], [2.047, 0.15, 23.795], [9.129, 5.975, 18.462], [10.796, 4.254, 23.372], [3.325, 4.615, 18.438], [10.109, 2.357, 13.2], [7.352, 3.508, 16.457], [9.049, 1.592, 22.271], [10.794, 5.726, 21.982], [0.626, 10.431, 15.75], [1.911, 5.528, 13.038], [3.092, 8.272, 14.753], [3.461, 6.418, 13.803], [8.412, 8.286, 17.737], [10.752, 7.52, 18.319], [8.629, 1.221, 15.721], [9.274, 5.961, 16.275], [6.878, 10.15, 13.803], [6.014, 1.41, 15.687], [0.328, 5.188, 15.25], [4.431, 4.776, 15.682], [1.594, 5.124, 16.602], [6.655, 1.462, 13.58], [0.734, 2.099, 17.93], [4.744, 0.14, 16.661], [0.143, 8.009, 11.898], [9.458, 9.962, 13.214], [8.079, 4.634, 15.281], [1.677, 4.18, 14.191], [5.0, 7.458, 15.251], [1.741, 0.722, 17.274], [10.854, 9.125, 19.894], [9.943, 3.582, 15.72]]}, "run_times": ["melt and quench of 2 cells with the learned potential PET-MAD, 64 runs (168 atoms): 2,200 to 5,316 s each on 4 vCPUs (AMD EPYC, Intel Xeon).", "r²SCAN relaxation, 128 runs (168 atoms): 105 to 1,274 s each on 16 vCPUs (AMD EPYC, Intel Xeon).", "HSE06 single point, 4 runs (168 atoms): 670 to 1,073 s each on 16 vCPUs (AMD EPYC, Intel Xeon)."]}